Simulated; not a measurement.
{"formula": "Hf2N", "space_group": "P4_2/mnm", "property": "electric field gradients and quadrupole couplings", "method": {"name": "r²SCAN", "program": "dft", "known_error": "In our tests on 74 crystals, 83 quadrupole couplings of various elements lay typically 10% from the measured ones, and within 25% four times in five, though small ones can be far off."}, "notes": ["The gradients are for atoms at rest. Vzz is the tensor's principal value of largest size. A coupling is the size of eQVzz/h, for the isotope's tabulated quadrupole moment Q (Stone, IAEA, INDC(NDS)-0833, 2021).", "Spin–orbit coupling is left out, which can move the gradients at and beside Hf. In our tests it moved some heavy elements' by next to nothing, and Bi's in Bi₂Se₃ by over half."], "caution": "Some of these results are doubtful; see the notes after them.", "values": {"sites": {"Hf": {"Vzz_1e21_V_per_m2": 21.1, "asymmetry": 0.43, "isotope": "177Hf", "quadrupole_coupling_size_MHz": 1720, "highest_NQR_line_MHz": 362}, "N": {"Vzz_1e21_V_per_m2": -0.33, "asymmetry": 0.15, "Vzz_axis": "at right angles to c (towards a neighbouring Hf)", "isotope": "14N", "quadrupole_coupling_size_MHz": 0.162, "highest_NQR_line_MHz": 0.127}}}, "structure": {"cell": {"a": 5.325, "c": 3.25}, "sites": [["Hf", "4f", 0.2953, 0.2953, 0], ["N", "2a", 0, 0, 0]], "relaxed_in": "r²SCAN", "starting_structure": "a calculated one from the Materials Project"}, "ground_state": {"method": "r²SCAN", "program": "dft", "energy_above_hull_meV_per_atom": 13, "magnetic_order": "none"}, "notes_on_the_results": {"notes": ["Among the atoms of N, Vzz lies along 2 different directions.", "By Löwdin's projections, N's p orbital along the axis of Vzz holds 1.40 electrons, and the two across it 1.39 each on average. These counts move charge from anions to cations, so they compare only between sites with like neighbours, and to about 0.03 electron. In our tests an imbalance of under 0.2 electron followed the gradient poorly.", "At Hf, a coarser mesh of k-points may change the gradient by up to a quarter, or by 0.04 × 10²¹ V/m² where it is small.", "The remaining notes are on the crystal's structure and ground state.", "Another structure of this formula, one from OQMD in space group Pnnm, lies 7 meV per atom below the crystal."]}, "run_times": {"this_property": ["r²SCAN single point with electric field gradients (6 atoms, 4,114 k-points): 10 s on 16 vCPUs (AMD EPYC).", "r²SCAN single point with electric field gradients (6 atoms, 2,000 k-points): 21 s on 4 vCPUs (AMD EPYC).", "r²SCAN single point (6 atoms, 980 k-points): 18 s on 4 vCPUs (AMD EPYC).", "Together these used 5.3 vCPU-minutes."]}}